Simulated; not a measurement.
{"formula": "Mg3Rh4Ge", "space_group": "I4/mmm", "property": "electric field gradients and quadrupole couplings", "method": {"name": "r²SCAN", "program": "dft", "known_error": "In our tests on 74 crystals, 83 quadrupole couplings of various elements lay typically 10% from the measured ones, and within 25% four times in five, though small ones can be far off."}, "notes": ["The gradients are for atoms at rest. Vzz is the tensor's principal value of largest size. A coupling is the size of eQVzz/h, for the isotope's tabulated quadrupole moment Q (Stone, IAEA, INDC(NDS)-0833, 2021). A site's number counts its element's sites in the structure's order."], "caution": "Some of these results are doubtful; see the notes after them.", "structure": {"cell": {"a": 4.307, "c": 12.282}, "sites": [["Mg", "2a", 0, 0, 0], ["Mg", "4e", 0, 0, 0.2483], ["Rh", "8g", 0, 0.5, 0.1192], ["Ge", "2b", 0, 0, 0.5]], "relaxed_in": "r²SCAN", "starting_structure": "a calculated one from the Alexandria database"}, "values": {"sites": {"Mg1": {"Vzz_1e21_V_per_m2": -0.62, "asymmetry": 0.0, "Vzz_axis": "along c", "isotope": "25Mg", "quadrupole_coupling_size_MHz": 2.97, "highest_NQR_line_MHz": 0.891}, "Mg2": {"Vzz_1e21_V_per_m2": 0.41, "asymmetry": 0.0, "Vzz_axis": "along c", "isotope": "25Mg", "quadrupole_coupling_size_MHz": 1.97, "highest_NQR_line_MHz": 0.592}, "Rh": {"Vzz_1e21_V_per_m2": 1.34, "asymmetry": 0.77}, "Ge": {"Vzz_1e21_V_per_m2": 0.8, "asymmetry": 0.0, "isotope": "73Ge", "quadrupole_coupling_size_MHz": 3.8, "highest_NQR_line_MHz": 0.633}}}, "ground_state": {"method": "r²SCAN", "program": "dft", "energy_above_hull_meV_per_atom": 0, "magnetic_order": "none"}, "notes_on_the_results": {"notes": ["At Rh and Ge, a coarser mesh of k-points may change the gradient by up to a quarter, or by 0.04 × 10²¹ V/m² where it is small."]}, "run_times": {"this_property": ["r²SCAN single point with electric field gradients (8 atoms, 4,000 k-points): 13 s on 16 vCPUs (AMD EPYC).", "r²SCAN single point with electric field gradients (8 atoms, 1,728 k-points): 23 s on 4 vCPUs (Intel Xeon).", "Together these used 5.0 vCPU-minutes."]}}